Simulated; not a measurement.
{"material": "amorphous SiO₂/largely crystalline HfO₂ with an oxide layer of 75% Ba and 25% Ca", "family": "dipole layers between amorphous silica and largely crystalline hafnia", "design": {"dopant": "Ca", "codopant": "Ba", "share": 75}, "added_cations_1e14_per_cm2": {"Ba": 5.44, "Ca": 1.81}, "method": "Learned potentials made this structure. NEP89 quenched the two films, and PET-MAD relaxed them, and then, with every mass set to 25 u, melted the middle of the stack at 5000 K, held it at 3200 K for 4.5 ps, cooled it to 1400 K in 9 ps and then to 100 K, and relaxed it. r²SCAN at 500 eV (PAW, Γ point, dipole correction) then relaxed it for up to 12 steps, towards 0.12 eV/Å. Atoms tagged 0 stayed where the potentials put them, and those tagged 2 moved as one body. The undoped stacks' and crystalline oxides' values were calculated beforehand in the DFT code, with the same PAW files. A threshold shift is the vacuum step of a blank, which is the same stack with a layer of HfO₂, less this stack's.", "check_against_measurements": "This method missed its check: for six elements, differences between mean shifts were 0.32 V off, where 0.25 was allowed and predicting no change gives 0.44. That supports a large change's direction, and not its size. The other quantities are unchecked. No measured shift was compared for Ba. No measured shift was compared for Ca.", "limits": "There is no silicon channel, gate metal or fixed charge, and the layer was put at the interface by hand. The potentials have no explicit long-range electrostatics. PET-MAD's energies favour large dipoles more than r²SCAN's do, so it probably exaggerates differences between layers. The slab's free faces can set its gap. The melt's height is fixed by an assumed volume for each oxide, which the added thickness mostly repeats.", "note": "This is one small glass. Its step scatters from glass to glass by 0.6 to 1.2 V, depending on the layer, so only the mean of many is a prediction. A state's shares are as the DFT code divides it among the atoms, and another division would give other shares.", "zero_of_the_shifts": "The blank only adds HfO₂ to HfO₂, which should shift nothing, yet its vacuum step lies 0.26 ± 0.05 V from that of the stack with no layer, for an unknown cause. So the zero of these shifts is unsure by about that much, and those from the blank were mostly more negative than the measured ones.", "threshold_shift_of_all_cells_V": {"mean": -1.33, "standard_error": 0.085, "cells": 128, "mean_from_the_stack_with_no_layer": -1.065}, "r2SCAN": {"vacuum_step_hafnia_less_silica_eV": 1.272, "slab_gap_eV": 2.809, "highest_filled_state_shares": {"Si": 0.0, "O": 0.95, "Hf": 0.05, "Ca": 0.0, "Ba": 0.0}, "lowest_empty_state_shares": {"Si": 0.29, "O": 0.67, "Hf": 0.0, "Ca": 0.01, "Ba": 0.03}, "threshold_shift_V": -2.513, "largest_force_left_eV_per_angstrom": 0.059, "dopants": {"Ba": {"effective_coordination_number": 4.98, "oxygen_bond_angstrom": 2.645, "share_of_its_oxygens_on_Si": 0.54, "share_of_its_oxygens_on_Hf": 0.73}, "Ca": {"effective_coordination_number": 4.3, "oxygen_bond_angstrom": 2.315, "share_of_its_oxygens_on_Si": 1.0, "share_of_its_oxygens_on_Hf": 0.0}}, "Si_O_Si_bridges": 39, "oxygens_on_one_Si": 18, "O_O_bonds": 0}, "structure_from_the_learned_potentials": {"cell_angstrom": [10.5, 10.5, 30.0], "elements": "Si Si O O O O Si Si O Si Si Si O O Si O O O O O Si Si Si O Si Si O O Si Si O Si O O O O O Si Si O O O O O O O O O O O Si O Si O O O Si O O O Si O O O O O O O O Si Si O O O O O Hf Hf Hf O O O Hf O O O O O Hf O Hf O Hf O O O O Hf O O Hf O Hf Hf Hf O O Hf Hf O Hf O O O O O Hf O O O O O Hf Hf Hf O Hf O Hf O O O O O O Hf O O O O O Hf O Hf O Ca O Ba O Ba Ba O O Ba O Ba Ba Ca O O", "tags": "1110111010001000001010101001111100010000111001100100101001011110011001011121111112121222212121211222122211121122221211122121211222111122222211211111111111111111", "positions_angstrom": [[3.502, 9.973, 15.003], [7.905, 1.238, 9.482], [2.353, 5.783, 9.862], [2.651, 1.291, 7.492], [4.81, 0.231, 14.288], [7.439, 0.701, 13.265], [4.617, 5.125, 16.881], [8.625, 1.405, 6.382], [8.88, 6.672, 12.126], [2.862, 2.906, 7.422], [1.826, 6.92, 8.775], [10.411, 3.842, 6.333], [0.285, 2.237, 14.887], [6.499, 3.457, 7.656], [7.624, 4.631, 7.7], [4.256, 3.054, 6.501], [7.015, 5.874, 6.876], [8.949, 10.359, 5.96], [4.374, 8.092, 10.768], [7.37, 8.236, 5.834], [8.822, 1.231, 12.495], [3.783, 0.12, 7.529], [3.495, 4.567, 10.124], [3.461, 9.398, 6.498], [5.83, 8.114, 11.514], [7.291, 8.768, 9.04], [8.755, 1.414, 8.026], [7.952, 5.316, 14.112], [5.788, 0.493, 12.978], [6.707, 4.164, 10.219], [8.18, 0.698, 16.912], [1.629, 3.173, 15.232], [2.096, 7.242, 5.629], [6.136, 8.044, 8.15], [7.091, 1.838, 5.896], [1.96, 2.744, 16.762], [9.135, 4.276, 7.245], [0.604, 6.722, 6.116], [6.324, 7.329, 6.687], [3.176, 3.6, 8.881], [0.404, 8.52, 13.88], [4.8, 4.059, 15.693], [7.029, 2.535, 9.984], [7.843, 4.937, 9.264], [9.776, 2.42, 5.751], [7.151, 8.095, 10.495], [1.773, 8.284, 9.673], [1.421, 3.504, 6.916], [3.222, 7.095, 7.952], [7.033, 4.558, 11.772], [3.409, 7.758, 6.474], [8.639, 8.682, 8.081], [7.603, 5.879, 12.593], [4.869, 7.239, 5.965], [2.749, 2.944, 14.129], [10.0, 7.893, 5.851], [8.78, 8.806, 6.433], [2.546, 10.07, 11.37], [7.026, 10.352, 9.288], [5.181, 4.745, 9.971], [0.568, 10.082, 14.222], [6.229, 6.9, 12.557], [9.054, 2.76, 12.871], [5.224, 0.85, 7.305], [3.758, 9.966, 8.99], [2.159, 0.034, 14.181], [3.254, 3.905, 11.548], [0.204, 5.249, 5.496], [0.657, 6.54, 7.734], [3.163, 9.144, 10.256], [5.748, 2.313, 6.784], [8.818, 0.913, 10.853], [3.258, 3.86, 19.603], [5.74, 2.529, 20.706], [7.9, 2.513, 24.499], [8.76, 10.087, 19.575], [7.561, 9.568, 18.05], [5.079, 4.438, 20.289], [2.369, 9.484, 19.343], [5.404, 6.484, 16.374], [0.361, 1.167, 18.449], [2.65, 6.018, 24.492], [5.151, 7.818, 20.284], [10.342, 2.516, 24.442], [1.048, 2.426, 20.738], [7.902, 6.012, 24.494], [2.643, 9.517, 24.496], [10.295, 7.769, 22.485], [9.046, 7.765, 24.071], [1.383, 7.666, 18.679], [6.46, 9.513, 22.971], [10.439, 10.293, 15.684], [9.047, 0.762, 24.074], [3.805, 6.207, 20.328], [7.573, 4.26, 22.682], [3.188, 0.927, 19.224], [3.858, 8.255, 18.58], [3.794, 0.764, 24.072], [5.046, 0.763, 22.487], [7.575, 0.761, 22.685], [1.976, 2.565, 18.842], [5.046, 7.762, 22.485], [3.794, 7.766, 24.069], [3.796, 4.265, 24.073], [9.988, 0.9, 20.376], [6.253, 9.502, 20.911], [0.786, 4.299, 18.727], [1.21, 6.018, 22.965], [9.434, 3.886, 14.491], [6.25, 6.055, 20.835], [6.46, 6.012, 22.97], [7.574, 7.764, 22.683], [5.046, 4.263, 22.488], [10.297, 0.764, 22.486], [6.367, 7.939, 18.607], [10.343, 6.017, 24.439], [9.904, 1.485, 16.686], [3.609, 10.302, 16.574], [8.813, 3.275, 16.207], [2.324, 7.768, 22.677], [2.325, 0.767, 22.68], [0.94, 9.736, 20.72], [6.459, 2.51, 22.972], [4.851, 8.338, 16.877], [1.207, 9.518, 22.966], [8.925, 2.527, 20.313], [5.02, 0.607, 20.343], [10.338, 9.518, 24.441], [1.21, 2.516, 22.968], [2.649, 2.517, 24.497], [5.454, 4.576, 18.223], [8.731, 8.14, 17.15], [10.096, 0.293, 13.018], [3.721, 9.399, 20.742], [5.085, 9.513, 24.439], [9.047, 4.262, 24.069], [5.091, 2.513, 24.445], [5.092, 6.017, 24.445], [7.895, 9.513, 24.504], [2.325, 4.266, 22.682], [0.954, 5.835, 20.853], [10.057, 4.184, 20.381], [10.296, 4.262, 22.483], [2.185, 5.849, 19.241], [3.618, 8.35, 15.07], [2.828, 1.657, 12.23], [5.87, 9.529, 12.28], [10.297, 8.524, 11.379], [6.347, 9.399, 16.268], [9.516, 7.709, 20.143], [8.156, 8.579, 14.776], [3.106, 5.617, 17.297], [8.772, 5.379, 19.67], [5.634, 1.7, 16.635], [0.78, 4.635, 15.007], [7.758, 5.683, 17.502], [1.317, 7.13, 16.012], [4.631, 3.938, 13.411], [5.956, 0.315, 18.657], [5.147, 1.79, 12.33]]}, "structure_after_r2SCAN": {"cell_angstrom": [10.5, 10.5, 30.0], "elements": "Si Si O O O O Si Si O Si Si Si O O Si O O O O O Si Si Si O Si Si O O Si Si O Si O O O O O Si Si O O O O O O O O O O O Si O Si O O O Si O O O Si O O O O O O O O Si Si O O O O O Hf Hf Hf O O O Hf O O O O O Hf O Hf O Hf O O O O Hf O O Hf O Hf Hf Hf O O Hf Hf O Hf O O O O O Hf O O O O O Hf Hf Hf O Hf O Hf O O O O O O Hf O O O O O Hf O Hf O Ca O Ba O Ba Ba O O Ba O Ba Ba Ca O O", "tags": "1110111010001000001010101001111100010000111001100100101001011110011001011121111112121222212121211222122211121122221211122121211222111122222211211111111111111111", "positions_angstrom": [[3.453, 10.028, 14.891], [7.889, 1.25, 9.482], [2.341, 5.778, 9.835], [2.651, 1.291, 7.492], [4.755, 0.278, 14.155], [7.406, 0.762, 13.191], [4.501, 5.21, 16.787], [8.625, 1.405, 6.382], [8.854, 6.678, 12.047], [2.862, 2.906, 7.422], [1.826, 6.92, 8.775], [10.411, 3.842, 6.333], [0.218, 2.29, 14.731], [6.499, 3.457, 7.656], [7.624, 4.631, 7.7], [4.256, 3.054, 6.501], [7.015, 5.874, 6.876], [8.949, 10.359, 5.96], [4.336, 8.094, 10.762], [7.37, 8.236, 5.834], [8.794, 1.295, 12.445], [3.783, 0.12, 7.529], [3.5, 4.587, 10.109], [3.461, 9.398, 6.498], [5.803, 8.164, 11.495], [7.291, 8.768, 9.04], [8.755, 1.414, 8.026], [7.902, 5.388, 14.084], [5.759, 0.572, 12.891], [6.692, 4.182, 10.224], [8.159, 0.714, 16.757], [1.546, 3.229, 15.136], [2.096, 7.242, 5.629], [6.136, 8.044, 8.15], [7.091, 1.838, 5.896], [1.796, 2.769, 16.664], [9.135, 4.276, 7.245], [0.604, 6.722, 6.116], [6.324, 7.329, 6.687], [3.176, 3.6, 8.881], [0.392, 8.589, 13.76], [4.723, 4.132, 15.609], [7.015, 2.553, 9.967], [7.843, 4.937, 9.264], [9.776, 2.42, 5.751], [7.132, 8.097, 10.481], [1.763, 8.294, 9.646], [1.421, 3.504, 6.916], [3.222, 7.095, 7.952], [6.972, 4.622, 11.76], [3.409, 7.758, 6.474], [8.639, 8.682, 8.081], [7.569, 5.942, 12.576], [4.869, 7.239, 5.965], [2.698, 3.007, 14.064], [10.0, 7.893, 5.851], [8.78, 8.806, 6.433], [2.504, 10.111, 11.323], [7.026, 10.352, 9.288], [5.176, 4.761, 9.919], [0.55, 10.143, 14.137], [6.206, 6.978, 12.552], [8.984, 2.837, 12.757], [5.224, 0.85, 7.305], [3.758, 9.966, 8.99], [2.125, 0.121, 14.065], [3.246, 3.952, 11.528], [0.204, 5.249, 5.496], [0.657, 6.54, 7.734], [3.139, 9.154, 10.254], [5.748, 2.313, 6.784], [8.827, 0.935, 10.808], [3.129, 3.946, 19.478], [5.598, 2.621, 20.584], [7.729, 2.608, 24.374], [8.627, 10.156, 19.488], [7.446, 9.66, 17.968], [4.936, 4.532, 20.191], [2.238, 9.588, 19.234], [5.276, 6.567, 16.266], [0.272, 1.192, 18.351], [2.479, 6.112, 24.367], [4.994, 7.904, 20.178], [10.171, 2.61, 24.317], [0.901, 2.52, 20.616], [7.731, 6.106, 24.369], [2.473, 9.611, 24.371], [10.125, 7.863, 22.36], [8.876, 7.859, 23.946], [1.25, 7.736, 18.544], [6.289, 9.607, 22.846], [10.457, 10.331, 15.612], [8.877, 0.856, 23.949], [3.65, 6.291, 20.218], [7.402, 4.354, 22.557], [3.087, 1.021, 19.101], [3.709, 8.34, 18.459], [3.623, 0.859, 23.947], [4.875, 0.858, 22.362], [7.404, 0.855, 22.56], [1.843, 2.644, 18.764], [4.876, 7.857, 22.36], [3.623, 7.86, 23.944], [3.625, 4.36, 23.948], [9.848, 0.978, 20.272], [6.096, 9.588, 20.771], [0.647, 4.367, 18.6], [1.04, 6.112, 22.84], [9.387, 3.947, 14.407], [6.094, 6.159, 20.698], [6.289, 6.106, 22.845], [7.403, 7.859, 22.558], [4.875, 4.358, 22.364], [10.126, 0.859, 22.361], [6.217, 8.05, 18.463], [10.172, 6.111, 24.314], [9.87, 1.537, 16.582], [3.558, 10.383, 16.449], [8.758, 3.319, 16.098], [2.153, 7.863, 22.552], [2.154, 0.862, 22.555], [0.798, 9.825, 20.59], [6.288, 2.605, 22.847], [4.773, 8.422, 16.802], [1.037, 9.612, 22.841], [8.794, 2.602, 20.125], [4.892, 0.704, 20.224], [10.167, 9.612, 24.316], [1.04, 2.611, 22.843], [2.478, 2.611, 24.372], [5.336, 4.668, 18.118], [8.637, 8.213, 17.066], [10.042, 0.343, 12.961], [3.572, 9.496, 20.627], [4.914, 9.607, 24.314], [8.876, 4.356, 23.944], [4.92, 2.607, 24.32], [4.922, 6.111, 24.32], [7.724, 9.608, 24.379], [2.154, 4.361, 22.557], [0.796, 5.917, 20.716], [9.898, 4.266, 20.257], [10.126, 4.357, 22.358], [2.043, 5.919, 19.135], [3.537, 8.414, 14.941], [2.812, 1.703, 12.223], [5.849, 9.629, 12.142], [10.237, 8.568, 11.345], [6.256, 9.501, 16.152], [9.423, 7.785, 20.008], [8.131, 8.757, 14.758], [2.978, 5.665, 17.17], [8.628, 5.466, 19.533], [5.562, 1.784, 16.53], [0.718, 4.698, 14.913], [7.644, 5.75, 17.363], [1.223, 7.223, 15.942], [4.582, 4.033, 13.398], [5.864, 0.432, 18.533], [5.137, 1.884, 12.255]]}, "run_times": ["melt and quench of 2 cells with the learned potential PET-MAD, 64 runs (160 atoms): 2,040 to 4,809 s each on 4 vCPUs (AMD EPYC, Intel Xeon).", "r²SCAN relaxation, 128 runs (160 atoms): 93 to 1,182 s each on 16 vCPUs (AMD EPYC, Intel Xeon).", "HSE06 single point, 4 runs (160 atoms): 399 to 710 s each on 16 vCPUs (AMD EPYC, Intel Xeon)."]}